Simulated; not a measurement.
{"series": "CH2C(CH)C(CH2)CH2*, on the clean faces of conductors", "what_changes": "the face", "about": "These values are gathered from the members' own records, and the series may have further members that aren't given here. A pair of members is compared in the methods that have both. The methods disagree on it if two put it in opposite orders, each by more than any stated margin, and it's otherwise too close to tell if one is within that margin. Signs are counted likewise. A percentage is null where the mean size is within the margin. Agreement between methods doesn't show that they're right.", "quantities": [{"quantity": "the energy of 6 CH4(g) → CH2C(CH)C(CH2)CH2* + 8.5 H2(g), in eV", "methods_and_checks": ["Plane-wave PAW DFT. rev-vdW-DF2 made the structures and vibrations, from starts that learned potentials proposed, and r²SCAN+rVV10, optB88-vdW and RPBE are single points on those structures. optB88-vdW is close kin to rev-vdW-DF2, so their agreement shows little, and RPBE has no dispersion, so it binds large fragments too weakly. A star marks what is adsorbed. Each fragment is alone in its cell on a clean face, where a film that grows is crowded and rough. Energies are electronic, with no zero-point energy unless they say so. Against 9 binding energies of H, O and small molecules on Ru, Rh and Ir, derived from measurements, the mean absolute error was 0.33 eV (29% of the mean size) in rev-vdW-DF2, 0.49 (43%) in r²SCAN+rVV10, 0.33 (29%) in optB88-vdW and 0.29 (25%) in RPBE. In rev-vdW-DF2, all of them were too strong. RPBE's error is mostly that of NH₃ and two alkanes, which it binds too weakly or not at all. In rev-vdW-DF2, 7 differences between them of over 0.2 eV (0.61 on average) were 25% off, and 100% had the right sign. So rev-vdW-DF2 missed our pass mark (0.2 eV and 25%, with differences under 50% off and 85% right in sign). Trends between faces are barely tested. No measured case had a halogen, a precursor or a large ligand, or was on Mo or a compound."], "members": [{"member": "CsCl-type RuSi(110)", "rev-vdW-DF2": 6.52, "r²SCAN+rVV10": 7.18, "optB88-vdW": 6.69, "RPBE": 9.02}, {"member": "RuAl(100)", "rev-vdW-DF2": 5.87, "r²SCAN+rVV10": 6.9, "optB88-vdW": 5.67, "RPBE": 7.62}], "agreement": {"margin": 0.05, "all methods but RPBE": {"on_each_member's_sign": {"agree": 2, "disagree": 0}, "on_each_pair's_order": {"agree": 1, "disagree": 0}}, "all methods": {"on_each_member's_sign": {"agree": 2, "disagree": 0}, "on_each_pair's_order": {"agree": 1, "disagree": 0}}, "r²SCAN+rVV10 against rev-vdW-DF2": {"on_each_member's_sign": {"agree": 2, "disagree": 0}, "on_each_pair's_order": {"agree": 1, "disagree": 0}, "mean_difference": 0.845, "mean_absolute_difference_as_percent_of_the_mean_size": 13.6, "mean_absolute_difference_in_changes_between_members_as_percent_of_their_mean_size": 56.9}, "optB88-vdW against rev-vdW-DF2": {"on_each_member's_sign": {"agree": 2, "disagree": 0}, "on_each_pair's_order": {"agree": 1, "disagree": 0}, "mean_difference": -0.015, "mean_absolute_difference_as_percent_of_the_mean_size": 3.0, "mean_absolute_difference_in_changes_between_members_as_percent_of_their_mean_size": 56.9}, "RPBE against rev-vdW-DF2": {"on_each_member's_sign": {"agree": 2, "disagree": 0}, "on_each_pair's_order": {"agree": 1, "disagree": 0}, "mean_difference": 2.12, "mean_absolute_difference_as_percent_of_the_mean_size": 34.3, "mean_absolute_difference_in_changes_between_members_as_percent_of_their_mean_size": 115.4}}}]}